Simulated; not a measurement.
{"formula": "Tl2Mn3Cl8", "space_group": "C2/m", "property": "lattice thermal conductivity", "of": {"temperature_K": 600}, "method": {"name": "the phonons' Boltzmann equation with three-phonon, four-phonon and isotope scattering but none by spins, and wave-like tunnelling between branches, on forces from r²SCAN+U+rVV10", "program": "The DFT code, phono3py 4.13 and FourPhonon 1.3, with our own scripts for the force constants", "known_error": "In our tests near 300 K, some in PBEsol, crystals that were too anharmonic for this method or had imaginary modes came out at 0.3 to 4 times the measured value."}, "notes": ["The crystal is taken as perfectly ordered, and any mixing of its elements on one kind of site, as in a solid solution, would usually lower the conductivity, and greatly if their masses differ widely.", "An element's sites are numbered in the order in which the structure lists them.", "Wavevectors q are in the reciprocal axes of the conventional cell.", "The vibrations are calculated without spin–orbit coupling, which can shift them with such heavy atoms.", "The remaining notes are on the crystal's structure and ground state.", "In our tests on five chlorides and bromides, the gap in r²SCAN with a U was up to 1.5 eV too narrow.", "With spin–orbit coupling a gap in r²SCAN+U+rVV10 is usually too narrow, so it needn't be nearer the real one than the gap without.", "r²SCAN+U+rVV10 can choose the wrong magnetic order, or give one to a crystal that really has none."], "caution": "Some of these results are doubtful; see the notes after them.", "structure": {"cell": {"a": 15.258, "b": 7.496, "c": 6.521, "beta": 107.13}, "sites": [["Tl", "4i", 0.2649, 0, 0.8342], ["Mn", "2a", 0, 0, 0], ["Mn", "4h", 0, 0.2605, 0.5], ["Cl", "4i", 0.0962, 0, 0.3976], ["Cl", "4i", 0.394, 0, 0.5497], ["Cl", "8j", 0.0938, 0.2355, 0.8888]], "relaxed_in": "r²SCAN+U+rVV10 (U = 1.7 eV on Mn)", "starting_structure": "a calculated one from the Alexandria database"}, "values": {"conductivity_W_per_m_K": null}, "ground_state": {"method": "r²SCAN+U+rVV10", "program": "dft", "energy_above_hull_meV_per_atom": 40, "magnetic_order": "antiferromagnetic"}, "notes_on_the_results": {"notes": ["The conductivity isn't settled, since in displacements as large as thermal motion's at 600 K the cubic forces are 37.0% of the harmonic ones, and we trust force constants of the lattice at rest only up to 30%. The fitted force constants give no imaginary phonon.", "Its phonons' widths are on average 16.5% of their frequencies, counting none as over 100%, where we trust this perturbation theory only up to 8%. The solution itself came to 0.45 W/(m K), as a mean over directions. That and the figures below may be far off, and count as no values. In our tests, crystals that were too anharmonic mostly came out at 0.4 to 0.9 times their measured conductivities, but CuI at 4 times. The force constants were fitted to the forces in 54 randomly displaced supercells, with Born charges found by perturbation theory with PBEsol+U, on the crystal as relaxed in that, with a U of 3.9 eV on Mn.", "By direction, the solution came to 0.38 W/(m K) along a, 0.45 along b and 0.53 along c, and its principal values are 0.37, 0.45 and 0.53. The lowest lies 3° from the normal to b and c.", "The forces are those of the antiferromagnetic state that was calculated, at 0 K. Its spins then have less symmetry than the crystal, so the fit averages the force constants over their domains, and misses the harmonic forces by 0.6%. Heat that the spins carry is left out, and so is their scattering of phonons. That scattering would lower the lattice's part, above all where the spins are disordered. In our test at 300 K, MnF₂, MnO and MnTe, and NiO and Fe₂O₃ with a U, came out at 0.7 to 1.4 times their measured conductivities, but Cr₂O₃ at 3.4 times.", "The heat capacity is 1.49 MJ/(m³ K). In displacements as large as classical thermal motion's, the cubic forces are 37% of the harmonic ones. The strongest bonds set that figure, which says little of a loosely held atom. Over all the modes, most of which carry little heat, the phonons' widths are on average 16.5% of their frequencies. Four-phonon collisions make 20% of the scattering of those that carry the heat.", "Half of the heat is carried by phonons below 22 cm⁻¹, and nine tenths below 104, in a spectrum that reaches 285. Half is carried by free paths of over 5.4 nm, in modes that hold 0.72% of the heat capacity. Half is carried by phonons that are faster than 1.4 km/s, and half by those that live longer than 3.8 ps. These medians follow whichever modes still carry the heat, so more scattering can raise them.", "By frequency, in steps of 20 cm⁻¹ from zero, the shares of the heat are 45, 28, 7, 6, 4, 1, 2, 1 and 1%, with 5% above 180. By branch, counted from the lowest at each wavevector, the first 6 carry 23, 27, 19, 2, 1 and 1%, and the other 33 together 26%.", "These are the 8 modes with the largest shares of the heat on this mesh of 810 wavevectors, each with its number of equivalent wavevectors, its frequency, speed and lifetime, and their joint share: branch 1 at q = (1/5, 0, 0), ×2, 1 cm⁻¹, 2.4 km/s, 36 ps, 4.3%; branch 3 at q = (0, 1/9, 0), ×2, 14 cm⁻¹, 2.6 km/s, 13 ps, 2.2%; branch 3 at q = (0, 0, 1/9), ×2, 19 cm⁻¹, 3.0 km/s, 8.1 ps, 2.1%; branch 2 at q = (1/5, 1/9, 0), ×4, 11 cm⁻¹, 1.7 km/s, 16 ps, 2.0%; branch 3 at q = (1/5, 0, 0), ×2, 14 cm⁻¹, 3.1 km/s, 9.2 ps, 1.9%; branch 3 at q = (1/5, 1/9, −1/9), ×4, 23 cm⁻¹, 2.5 km/s, 6.0 ps, 1.6%; branch 3 at q = (1/5, 0, −1/9), ×2, 20 cm⁻¹, 2.8 km/s, 7.2 ps, 1.6%; branch 2 at q = (1/5, 0, 0), ×2, 8 cm⁻¹, 1.7 km/s, 25 ps, 1.6%. The modes nearest Γ also stand for the longer waves that the mesh misses, so their shares, and those of the lowest frequencies, depend on the mesh. The four-phonon rates are sampled at random, so the lifetime and share of a mode that is scattered mostly that way can be far off.", "It would be 12% higher without four-phonon scattering, the same with one isotope of each element, and the same by relaxation times, which treat every collision as resisting the flow. Tunnelling between modes gives 54% of it, or 0.24 W/(m K), which is left out of the shares of the heat above. Our own correction for the longest sound waves, which phono3py's mesh samples poorly, gives 6% of the conductivity. In grains of 100 nm, whose walls scatter every phonon, it is 0.43 W/(m K), or 96% as much. That includes 0.24 W/(m K) of tunnelling, which was calculated again with the walls' scattering added to the modes' widths. Of the heat in those grains, tunnelling aside, half is carried below 24 cm⁻¹ and nine tenths below 121, and the lowest three branches carry 66%. With tunnelling, the conductivity within such a grain is 0.36 W/(m K) along a, 0.43 along b and 0.50 along c. Tunnelling isn't calculated again for the mean values without four-phonon scattering and with one isotope of each element, but is held at 0.24 W/(m K).", "By the fitted force constants, the lowest optical mode at Γ is 31 cm⁻¹, moving the atoms mostly along b, with 80% of its kinetic energy on Tl and 15% on Cl (13% on Cl3); and the lowest mode of the waves that double the cell, at q = (1/2, 1/2, 0), is 22 cm⁻¹, with 72% of its kinetic energy on Tl, 18% on Cl (12% on Cl3) and 11% on Mn. Under 40 cm⁻¹ the fit can be off by tens of cm⁻¹, and can hide a weak instability. A mode can be low because its atoms are heavy, so these shares needn't show which atom is held most loosely.", "At 600 K its phonons are strongly damped. Heat then also shifts their frequencies, which is left out, and can change the value by a third or more.", "A separate calculation of its harmonic spectrum, by frozen waves, found no imaginary mode at its own wavevectors."]}, "run_times": {"this_property": ["Drawing of randomly displaced supercells: 2 s on 4 vCPUs (AMD EPYC).", "r²SCAN+U+rVV10 single point, 58 runs (spin-polarised): from 14 s (104 atoms, 1 k-point) to 2.0 min (130 atoms, 2 k-points) on 16 vCPUs, summing to 50 min.", "PBEsol+U single point (26 atoms, 18 k-points, spin-polarised): 8 s on 16 vCPUs (Intel Xeon).", "PBEsol+U relaxation, 2 runs (26 atoms, spin-polarised): 34 s (18 k-points, 6 steps) and 34 s (60 k-points, 2 steps) on 16 vCPUs (Intel Xeon).", "PBEsol+U single point with band energies, 3 runs (26 atoms, 60 k-points, spin-polarised): from 59 s (bands at 63 k-points) to 2.8 min (bands at 88 k-points) on 16 vCPUs (Intel Xeon), summing to 4.9 min.", "PBEsol+U DFPT permittivity and Born charges with their ground state (26 atoms, 16 k-points, further k-points of its own for the field's response, spin-polarised): 86 s on 16 vCPUs (Intel Xeon).", "phono3py and FourPhonon, phonon Boltzmann transport with three-phonon scattering and randomly sampled four-phonon processes, after a fit of force constants to given forces (13 atoms, 810 three-phonon q-points): 6.8 min on 16 vCPUs (Intel Xeon).", "Together these used 17 vCPU-hours."]}}